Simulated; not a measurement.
{"formula": "CaDyReH6", "space_group": "F-43m", "property": "Bader charges", "method": {"name": "r²SCAN, with Bader's analysis of the density", "program": "our DFT code", "known_error": "In our tests on ten compounds of lanthanides with 4f in the core, our DFT code's charge on the lanthanide was 0.03 to 0.08 e higher than VASP's, and no other element's differed by more."}, "notes": ["A Bader charge is not an oxidation state: in a salt it's usually smaller, and in an alloy it also counts how the atoms share the space.", "Our own script averages the atoms' charges, and gives any maximum of the density on a bond between two like atoms of a non-metal or metalloid to those atoms.", "The values leave out spin–orbit coupling.", "The remaining notes are on the crystal's structure and ground state.", "Dy is calculated as trivalent, with its 4f electrons held in the core, so their moment and levels are left out. Its PAW file is pslibrary's, regenerated with an added f projector that was set by agreement with VASP.", "The gap in r²SCAN is usually too narrow, but the 4f levels that are left out, above all Pr's and Tb's, can really lie inside a wide gap, and make the real one narrower still.", "With spin–orbit coupling a gap in r²SCAN is usually too narrow, so it needn't be nearer the real one than the gap without.", "The ground state's values with spin–orbit coupling are our DFT code's without it, plus the changes that VASP finds in r²SCAN, since our DFT code can't add it with our PAW files that hold 4f electrons in the core."], "caution": "The crystal's structure or ground state is in some doubt; see the notes after the results.", "structure": {"cell": {"a": 7.152}, "sites": [["Ca", "4a", 0, 0, 0], ["Dy", "4b", 0.5, 0.5, 0.5], ["Re", "4c", 0.25, 0.25, 0.25], ["H", "24g", 0.0031, 0.25, 0.25]], "relaxed_in": "r²SCAN", "starting_structure": "a calculated one, made by putting other elements into a structure from the Materials Project or the Crystallography Open Database and relaxing it with the learned potential PET-OMat"}, "values": {"mean_charges_e": {"Ca": 1.46, "Dy": 1.83, "Re": -0.01, "H": -0.55}, "mean_basin_volumes_Å3": {"Ca": 12.4, "Dy": 15.9, "Re": 18.1, "H": 7.5}}, "ground_state": {"method": "r²SCAN", "program": "our DFT code", "energy_above_hull_meV_per_atom": 0, "magnetic_order_without_4f_moments": "none"}, "notes_on_the_results": {"notes": ["The remaining notes are on the crystal's structure and ground state.", "The ground state's band edges weren't searched for again with spin–orbit coupling, so its gap with that may be too wide."]}, "run_times": {"this_property": ["Our DFT code, r²SCAN single point with Bader charges (9 atoms, 432 k-points): 14 s on 4 vCPUs (Intel Xeon)."]}}